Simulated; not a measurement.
{"formula": "Ga3ZrI7", "space_group": "Cm", "property": "electric field gradients and quadrupole couplings", "method": {"name": "r²SCAN+rVV10", "program": "dft", "known_error": "In our tests on 74 crystals, 83 quadrupole couplings of various elements lay typically 10% from the measured ones, and within 25% four times in five, though small ones can be far off."}, "notes": ["The gradients are for atoms at rest. Vzz is the tensor's principal value of largest size. A coupling is the size of eQVzz/h, for the isotope's tabulated quadrupole moment Q (Stone, IAEA, INDC(NDS)-0833, 2021). A site's number counts its element's sites in the structure's order.", "Spin–orbit coupling is left out, which can move the gradients at and beside I. In our tests it moved some heavy elements' by next to nothing, and Bi's in Bi₂Se₃ by over half."], "caution": "Some of these results are doubtful; see the notes after them.", "structure": {"cell": {"a": 10.468, "b": 11.113, "c": 7.429, "beta": 105}, "sites": [["Ga", "2a", 0, 0, 0], ["Ga", "4b", 0.0443, 0.2735, 0.5552], ["Zr", "2a", 0.5587, 0, 0.0718], ["I", "2a", 0.055, 0, 0.6414], ["I", "2a", 0.3944, 0, 0.3219], ["I", "2a", 0.7033, 0, 0.7865], ["I", "4b", 0.229, 0.3198, 0.2741], ["I", "4b", 0.3966, 0.1893, 0.8628]], "relaxed_in": "r²SCAN+rVV10", "starting_structure": "a calculated one from the Alexandria database"}, "values": {"sites": {"Ga1": {"Vzz_1e21_V_per_m2": -7.58, "asymmetry": 0.6, "isotope": "69Ga", "quadrupole_coupling_size_MHz": 31.3, "highest_NQR_line_MHz": 16.6}, "Ga2": {"Vzz_1e21_V_per_m2": 3.96, "asymmetry": 0.24, "isotope": "69Ga", "quadrupole_coupling_size_MHz": 16.4, "highest_NQR_line_MHz": 8.28}, "Zr": {"Vzz_1e21_V_per_m2": -0.61, "asymmetry": 0.46, "isotope": "91Zr", "quadrupole_coupling_size_MHz": 2.6, "highest_NQR_line_MHz": 0.752}, "I1": {"Vzz_1e21_V_per_m2": -29.0, "asymmetry": 0.07, "Vzz_axis": "at 89° to its shortest bond (to Ga)", "isotope": "127I", "quadrupole_coupling_size_MHz": 482, "highest_NQR_line_MHz": 145}, "I2": {"Vzz_1e21_V_per_m2": 9.61, "asymmetry": 0.64, "Vzz_axis": "towards a neighbouring Zr", "isotope": "127I", "quadrupole_coupling_size_MHz": 160, "highest_NQR_line_MHz": 44.9}, "I3": {"Vzz_1e21_V_per_m2": -9.64, "asymmetry": 0.88, "Vzz_axis": "along b", "isotope": "127I", "quadrupole_coupling_size_MHz": 160, "highest_NQR_line_MHz": 43.2}, "I4": {"Vzz_1e21_V_per_m2": -20.5, "asymmetry": 0.65, "Vzz_axis": "at 87° to its shortest bond (to Zr)", "isotope": "127I", "quadrupole_coupling_size_MHz": 341, "highest_NQR_line_MHz": 95.7}, "I5": {"Vzz_1e21_V_per_m2": 15.8, "asymmetry": 0.79, "Vzz_axis": "towards a neighbouring Zr", "isotope": "127I", "quadrupole_coupling_size_MHz": 264, "highest_NQR_line_MHz": 72.2}}}, "ground_state": {"method": "r²SCAN+rVV10", "program": "dft", "energy_above_hull_meV_per_atom": 82, "magnetic_order": "none"}, "notes_on_the_results": {"notes": ["By Löwdin's projections, I1's p orbital along the axis of Vzz holds 1.90 electrons, and the two across it 1.64 each on average; I4's p orbital along the axis of Vzz holds 1.84 electrons, and the two across it 1.69 each on average; I5's p orbital along the axis of Vzz holds 1.67 electrons, and the two across it 1.78 each on average. These counts move charge from anions to cations, so they compare only between sites with like neighbours, and to about 0.03 electron. In our tests such counts followed large changes of a gradient, but not always those of about 10%.", "Where the asymmetry is near 1, Vzz's sign and axis say little.", "The remaining notes are on the crystal's structure and ground state.", "The crystal's relaxation moved far from the starting structure.", "At its size, the gap in r²SCAN+rVV10 is typically 20 to 40% too narrow, by our tests, and can be under half the real one."]}, "run_times": {"this_property": ["r²SCAN+rVV10 single point with electric field gradients (11 atoms, 96 k-points): 9 s on 16 vCPUs (AMD EPYC).", "r²SCAN+rVV10 single point (11 atoms, 96 k-points): 35 s on 16 vCPUs (Intel Xeon).", "Together these used 12 vCPU-minutes."]}}